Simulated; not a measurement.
{"formula": "Rb2Np3HfO12", "space_group": "R-3m", "property": "effective masses", "method": {"name": "r²SCAN without spin–orbit coupling or phonons, as the bare bands' conductivity masses, averaged over each edge's carriers at 300 K", "program": "The DFT code and BoltzTraP2 26.3.1"}, "notes": ["A carrier's mass is the harmonic mean over directions.", "The distance to the next band is the least at one k-point, among the states within 0.1 eV of the edge.", "The masses are averaged over magnetic domains.", "The moments are held in their order, which a real crystal may have lost at 300 K. Another order, even of nearly the same energy, can halve or double a heavy mass.", "Values are capped at 50 mₑ. A heavier mass is only rough, and the interpolation's noise can make it far too light.", "In reality an actinide's 5f bands are much changed by spin–orbit coupling and by correlation, which are left out, so the figures for any edge that is made of them are only a rough guide.", "The remaining notes are on the crystal's structure and ground state.", "A partly filled 5f shell has several states in r²SCAN, and a calculation can end in one that is up to 0.1 eV per atom above the lowest, with another gap and another ranking of the magnetic orders.", "The ground state's moments on neptunium are the spins alone, without the orbital moments that spin–orbit coupling brings. The real moments on neptunium, and their order, may be quite different, or they may vanish.", "r²SCAN puts the filled 5f levels of neptunium too high and the empty ones too low, so the real gap may be much wider than r²SCAN's, as it was by 1.5 to 2 eV in our tests of three dioxides.", "With spin–orbit coupling a gap in r²SCAN is usually too narrow, so it needn't be nearer the real one than the gap without.", "r²SCAN can choose the wrong magnetic order, or give one to a crystal that really has none."], "caution": "Some of these results are doubtful; see the notes after them.", "structure": {"cell": {"a": 7.828, "c": 18.341}, "sites": [["Rb", "6c", 0, 0, 0.3728], ["Np", "9d", 0.5, 0, 0.5], ["Hf", "3a", 0, 0, 0], ["O", "18h", 0.1269, 0.8731, 0.9373], ["O", "18h", 0.1284, 0.8716, 0.1905]], "relaxed_in": "r²SCAN", "starting_structure": "a calculated one from the Alexandria database"}, "values": {"electron_mass_mₑ": 3.2, "electron_masses_by_direction_mₑ": {"in the ab plane": 2.1, "along c": "over 50"}, "electron_density_of_states_mass_mₑ": 4.0, "effective_density_of_conduction_states_at_300_K_per_cm3": 2e+20, "distance_to_the_next_conduction_band_of_its_spin_eV": 0.03, "hole_mass_mₑ": "over 50", "hole_masses_by_direction_mₑ": {"in the ab plane": "over 50", "along c": "over 50"}, "hole_density_of_states_mass_mₑ": 23, "effective_density_of_valence_states_at_300_K_per_cm3": 2.7e+21, "distance_to_the_next_valence_band_of_its_spin_eV": 0.0}, "ground_state": {"method": "r²SCAN", "program": "dft", "energy_above_hull_meV_per_atom": 36, "magnetic_order": "antiferromagnetic", "kind_of_order_is_decided_in_this_method": false}, "notes_on_the_results": {"notes": ["Electrons: 2.12 mₑ in the ab plane and over 8000 along c, with a harmonic mean of 3.17. Their density-of-states mass, with all bands and valleys, is 3.97 mₑ. At the edge's own wavevector, the next band of its spin lies 0.05 eV higher. Among the states within 0.1 eV of the edge, that vertical distance falls to about 0.03 eV.", "Holes: 53 mₑ in the ab plane and over 54000 along c, with a harmonic mean of 79. Their density-of-states mass, with all bands and valleys, is 22.7 mₑ. At the edge's own wavevector, the next band of its spin lies 0.05 eV lower. Among the states within 0.1 eV of the edge, that vertical distance falls to zero.", "HSE06 puts a band edge in another valley, so the masses may differ from these.", "The gap of these bands, 1.68 eV, is well under HSE06's, 3.46, so their edges may be other states than the real ones, or have other shapes.", "The magnetic cell is twice as large as the crystal's primitive cell. That folds the bands, so the next band can be the same one, brought from another wavevector.", "The remaining notes are on the crystal's structure and ground state.", "The magnetic order is undecided, since the lowest states are too close to rank with confidence.", "The ground state's band edges weren't searched for again with spin–orbit coupling, so its gap with that may be too wide."], "on_the_method": {"known_error": "We have no test on magnets or on bands as narrow as its electrons' and holes', whose masses depend strongly on the functional, and whose real carriers often hop as small polarons."}}, "run_times": {"this_property": ["r²SCAN single point with band energies, 8 runs (36 atoms, 64 k-points, spin-polarised): from 1.7 min (bands at 34 k-points) to 12 min (bands at 160 k-points) on 16 vCPUs, summing to 63 min.", "BoltzTraP2, band interpolation and Boltzmann transport (36 atoms, 28 bands, 269 irreducible k-points): 6 s on 4 vCPUs (AMD EPYC).", "Together these used 17 vCPU-hours."]}}